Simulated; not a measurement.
{"formula": "SnGeTe2", "space_group": "R3m", "property": "point defect", "of": {"defect": "interstitial Te"}, "method": {"name": "HSE06 supercell at one k-point, with the atoms held where r²SCAN+rVV10 left them after a search in PBEsol, and corrected for its size", "program": "VASP 6.6.1, with our DFT code for the band gap and the permittivities, our DFT code for the step to the valence-band top, and pydefect 0.10.1 for the correction", "known_error": "This sort of defect wasn't checked systematically, but donors' levels deeper than 0.1 eV were 0.3 eV from measured ones on average, and anion vacancies' 0.5 eV. Any check of this hybrid's levels against measurement, here or in the notes, used r²SCAN's step from the supercell's highest filled level to the valence-band top. None was repeated with the hybrid's own step, which is used here. That step is calculated in our DFT code, and is taken to be the same in VASP. At its one k-point the perfect supercell has relaxed to a structure that differs by 0.06 Å (root mean square) from the crystal's own cell. The band edges are that cell's, and the supercell's may differ, so the levels' places in the gap are less sure."}, "notes": ["Charges from 0 to −2 were calculated, in a supercell of 48 atoms whose images lie 12.0 Å apart. There, at one mean-value k-point, away from Γ, VASP relaxed ten defect structures with PBEsol, and then, with r²SCAN+rVV10, the best at each charge that the defect held. A relaxation stops, often at its first step in the second functional, once it is predicted to gain under 4 meV more in the first or 8 meV in the second, and that gain is counted. One that runs out of steps may have up to 50 meV left. The size correction (after Kumagai and Oba) uses a static permittivity of 23 to 30 by axis.", "Each charge's spin was chosen in PBEsol, at a k-point that splits degenerate levels, so a higher one may be the true one. Only its likeliest places were calculated, so a lower one may have been missed. Only the nearest neighbours are listed, so longer bonds may be left out.", "The remaining notes are on the crystal's structure and ground state.", "With spin–orbit coupling a gap in r²SCAN+rVV10 is usually too narrow, so it needn't be nearer the real one than the gap without."], "caution": "Some of these results are doubtful; see the notes after them.", "structure": {"cell": {"a": 4.184, "c": 24.708}, "sites": [["Sn", "3a", 0, 0, 0], ["Ge", "3a", 0, 0, 0.1752], ["Te", "3a", 0, 0, 0.5974], ["Te", "3a", 0, 0, 0.7841]], "relaxed_in": "r²SCAN+rVV10", "starting_structure": "a calculated one from the Alexandria database"}, "values": {"host_band_gap_eV": 0.28, "stable_charges": [0, -1, -2], "further_charges_may_be_stable": true, "transition_levels": [{"charges": "0/-1", "above_valence_band_eV": null, "below_conduction_band_eV": null}, {"charges": "-1/-2", "above_valence_band_eV": null, "below_conduction_band_eV": null}]}, "ground_state": {"method": "r²SCAN+rVV10", "program": "our DFT code", "energy_above_hull_meV_per_atom": 63, "magnetic_order": "none"}, "notes_on_the_results": {"notes": ["VASP then ran HSE06 on four of the defect's structures and on the perfect cell, with the atoms held. Those are the states that were stable in r²SCAN or might become so, and the hybrid hasn't tested any other charge. The valence-band top is the perfect cell's highest level, moved by HSE06's own step from its k-point to the true top, and the gap of 0.3 eV is HSE06's by our DFT code. Spin–orbit coupling is left out, and may narrow that gap by up to a few tenths of an eV. The step from the perfect cell's highest filled level to the valence-band top is 0.33 eV, by two HSE06 runs in our DFT code on r²SCAN+rVV10's structures: the perfect supercell at its one k-point, and the crystal's own cell on a k-mesh. Having only one k-point shifts that level, usually downwards through the exact exchange, and counting the step from it cancels that error.", "A carrier is widely spread in the hybrid. In so small a cell its exchange with itself and the size correction then make its level too deep, so that isn't settled. In our tests such acceptors came out 0.15 to 0.35 eV deeper than measured.", "As the Fermi level rises through the gap, the defect's charge goes from 0 to −1, then −2. (0/−1) isn't settled: at a charge of 0, a further hole may well be held like the one before it, but this method can't show by how much. (−1/−2) isn't settled, and came out 0.20 eV above the valence-band top and 0.08 eV below the conduction-band bottom. It isn't known whether the defect can turn positive.", "Counting from the valence-band top, the study from r²SCAN+rVV10's energies, in the same gap, has (0/−1) shallow, under 0.01 eV from the valence-band top by a hydrogen-like model; (−1/−2) shallow, about 0.029 eV from the valence-band top by a hydrogen-like model.", "At a charge of −2, it has 3 Sn at 2.87 to 2.90 Å and 3 Te at 3.09 to 3.21 Å. At a charge of −1, with one unpaired electron, it has 2 Te at 2.92 to 3.12 Å and 4 Sn at 3.10 to 3.30 Å, and 2 Sn atoms have moved 1.0 to 1.1 Å away from it.", "At a charge of −1 a carrier has a wide orbital, which in so small a cell gains up to 0.09 eV too much by exchange with itself, so it may be bound that much less.", "That near the conduction-band bottom, and at so high a charge, (−1/−2) may not lie in the gap at all, given the error of the correction for the cell's size.", "These further numbers aren't settled. By HSE06's own states, at 0, −1 and −2, (0/−1) lies 0.14 eV inside the valence band. The energy of so spread a hole depends on the cell. At its one k-point, the perfect crystal's highest filled level lies 0.33 eV below the valence-band top, and the hole gains up to 0.09 eV by exchange with itself.", "The remaining notes are on the crystal's structure and ground state.", "Another structure of this formula, one from Alexandria in space group R-3m, lies 27 meV per atom below the crystal.", "In r²SCAN+rVV10, a gap as narrow as this crystal's is often half the real one, or less."]}, "run_times": {"this_property": ["Our DFT code, r²SCAN single point, 2 runs (4 atoms): 3 s (100 k-points) and 6 s (392 k-points) on 4 vCPUs (AMD EPYC).", "Our DFT code, r²SCAN single point with band energies, 6 runs (4 atoms): from 4 s (242 k-points, bands at 9 k-points) to 9 s (242 k-points, bands at 151 k-points) on 4 vCPUs (AMD EPYC), summing to 40 s.", "Our DFT code, HSE06 single point with band energies (4 atoms, 196 k-points, bands at 7 k-points): 1.7 min on 16 vCPUs (AMD EPYC).", "Our DFT code, r²SCAN DFPT Γ-point phonons, permittivity and Born charges with their ground state (4 atoms, 242 k-points, 1,024-point k-mesh for the density and further k-points of its own for the field's response): 35 s on 16 vCPUs (AMD EPYC).", "pydefect, finite-size charge corrections, 10 runs: 2 to 3 s each on 4 vCPUs, summing to 27 s.", "Our DFT code, HSE06 single point of the perfect supercell for the step to the valence-band top (48 atoms, 1 k-point): 36 s on 16 vCPUs (Intel Xeon).", "Our DFT code, HSE06 single point with band edges for the step to the valence-band top (4 atoms, 147 k-points): 18 s on 16 vCPUs (Intel Xeon).", "Its runs, timed or not, include those on the perfect crystal, and the semilocal search for the defect's structures."]}}